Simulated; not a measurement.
{"material": "amorphous Hf₇₂Si₁₉Zr₉ oxynitride with 50% N", "nominal_atomic_percent": {"Hf": 27.69, "N": 30.77, "O": 30.77, "Si": 7.31, "Zr": 3.46}, "how_its_cells_were_made": "The learned potential PET-MAD-S 1.6 cooled 6 melts of about 101 atoms (starting temperature 4300 to 4500 K) at 94 to 290 K/ps, with its pressure corrected to DFT's, to 45% of their starting temperature, and then to 300 K in a few ps. VASP, in r²SCAN+rVV10 without spin, then relaxed each glass's atoms and volume at 0 K. Springs kept the hot anions from pairing. So fast a quench leaves more disorder than a real glass has, and the composition may really crystallise or unmix.", "cell": "Number 4 of 6. One cell's values scatter about the glass's.", "atoms_in_the_cell": {"Hf": 27, "N": 30, "O": 29, "Si": 7, "Zr": 3}, "structure": {"method": "A learned potential's quench, last relaxed in r²SCAN+rVV10 by our DFT code.", "cubic_cell_side_angstrom": 10.631, "positions_angstrom": {"Hf": [[10.16, 6.05, 4.25], [4.48, 4.41, 1.35], [7.71, 0.41, 3.73], [7.36, 3.47, 3.28], [4.46, 4.89, 8.6], [9.19, 6.06, 7.22], [7.63, 8.3, 5.28], [9.73, 4.39, 1.55], [7.94, 7.19, 1.69], [7.97, 0.97, 8.32], [4.6, 5.43, 4.9], [10.33, 2.95, 6.65], [2.46, 10.05, 0.33], [3.04, 2.75, 6.7], [3.47, 8.45, 7.1], [0.17, 1.12, 3.58], [7.62, 4.04, 9.63], [2.63, 8.57, 4.26], [6.71, 3.29, 6.46], [4.0, 1.78, 3.14], [10.52, 9.83, 5.87], [1.69, 6.14, 2.09], [5.12, 0.4, 5.85], [9.01, 8.78, 8.88], [5.62, 8.74, 9.5], [5.29, 9.84, 1.83], [1.84, 7.05, 9.86]], "N": [[9.91, 6.87, 2.28], [5.9, 8.01, 0.83], [8.48, 2.76, 7.63], [9.32, 10.13, 7.47], [9.49, 7.5, 5.64], [0.61, 4.5, 3.03], [1.32, 7.15, 3.8], [7.01, 5.09, 7.77], [0.19, 1.26, 5.59], [7.98, 3.3, 1.09], [9.27, 0.67, 10.14], [4.54, 4.29, 6.62], [8.9, 8.85, 0.87], [6.11, 1.51, 7.35], [8.48, 5.75, 0.15], [2.57, 5.41, 8.89], [7.27, 9.82, 9.58], [10.44, 7.18, 8.9], [7.67, 7.69, 7.76], [3.38, 4.53, 3.34], [4.56, 10.27, 10.48], [0.65, 5.43, 0.27], [3.49, 6.3, 0.91], [1.56, 8.31, 0.98], [6.55, 2.08, 9.87], [4.12, 2.02, 5.07], [9.44, 10.0, 3.98], [7.14, 0.43, 1.54], [9.7, 4.72, 5.83], [5.64, 2.72, 2.1]], "O": [[1.94, 2.2, 3.25], [2.99, 3.33, 0.72], [5.66, 4.68, 10.26], [8.51, 5.09, 3.14], [3.72, 2.96, 8.83], [7.23, 2.09, 4.83], [9.04, 2.05, 3.16], [2.8, 8.65, 9.11], [3.4, 0.1, 2.05], [7.22, 8.32, 3.34], [1.71, 3.71, 5.43], [6.37, 4.46, 4.72], [3.48, 6.95, 5.67], [1.49, 0.91, 9.98], [1.33, 9.97, 3.76], [9.68, 4.68, 8.82], [0.42, 0.3, 1.52], [1.23, 2.92, 7.94], [4.09, 9.39, 5.42], [6.16, 6.89, 5.77], [5.62, 5.92, 2.49], [5.05, 9.64, 7.75], [0.12, 2.82, 0.43], [5.47, 0.27, 3.59], [1.68, 8.91, 6.28], [7.03, 10.16, 5.52], [5.01, 6.99, 8.19], [3.46, 0.87, 7.31], [4.17, 8.22, 2.81]], "Si": [[0.08, 1.19, 0.17], [9.94, 5.9, 9.92], [1.91, 3.77, 3.81], [4.75, 7.1, 1.72], [6.44, 6.64, 7.38], [8.17, 10.3, 0.37], [6.8, 2.07, 0.92]], "Zr": [[10.61, 8.8, 2.31], [4.79, 1.15, 8.91], [1.74, 3.66, 9.8]]}}, "density": {"method": "The volume that VASP's r²SCAN+rVV10 gave after the learned potential's quench.", "known_error": "It was 4% from the measured density (root mean square) in 45 oxide glasses and dense films.", "g_per_cm3": 8.53}, "thermal_conductivity": {"method": "Calculated by the harmonic theory of Allen and Feldman, in r²SCAN+rVV10 without spin, by our plane-wave PAW DFT code. That relaxed the cell's atoms again at its volume, to 0.003 eV/Å, and found its force constants by perturbation theory, at 500 eV and Γ. They were interpolated to 4×4×4 wavevectors, with the long-ranged forces of the Born charges. A mode's diffusivity sums its couplings to the others by the heat flux, and we gave that sum's delta function a Gaussian's standard deviation of 1.3 meV, which is four spacings of the lower half of the modes. The modes have Bose–Einstein statistics, and the structure is frozen at every temperature. Anharmonicity, the long free paths of sound waves, any electrons' heat and a film's interfaces are left out.", "known_error": "It usually reads low, and it failed its check on films. For about 55 bulk oxide glasses at room temperature, it gave a median 0.8 of the measured value, and 0.65 to 1.1 for eight in ten. About a quarter of those were measured as diffusivities, which we multiplied by our own heat capacities. For 19 oxide and nitride films the median was 0.8 too, but that range was 0.5 to 1.6, and it predicted the changes between one laboratory's films no better than assuming none. In–Zn and In–Ga–Zn oxides read 0.45 to 0.75, and no oxide of Hf or Zr could be checked. Other temperatures are nearly unchecked, and the cold values can be much lower still, as Si₃N₄'s was at 100 K.", "at_300_k_w_per_m_k": 0.707, "along_x_y_and_z_at_300_k_w_per_m_k": [0.677, 0.737, 0.706], "by_temperature_w_per_m_k": {"100 K": 0.352, "150 K": 0.475, "200 K": 0.574, "250 K": 0.65, "300 K": 0.707, "400 K": 0.781, "500 K": 0.825, "600 K": 0.851}}, "dielectric_response": {"method": "Perturbation theory in r²SCAN+rVV10 by our DFT code, on a shifted 2×2×2 mesh, with the ions' part from the harmonic modes at Γ. One soft mode can dominate that part in a cell.", "known_error": "These weren't themselves checked against measurements. In 356 oxide cells both constants were a median 2% above those of a method in VASP, whose static constant erred by about 25% against measured oxides. That one was 1.6 to 1.8 times too high for five of nine films with much La or Zr, and only 0.4 to 0.6 of the four highest measured constants, those of Nb₂O₅, SrTa₂O₆, LaLuO₃ and a bismuth borate.", "electronic_dielectric_constant": 5.55, "static_dielectric_constant": 25.3, "mean_born_charges_e": {"Hf": 4.85, "N": -3.12, "O": -2.59, "Si": 3.25, "Zr": 4.94}}, "notes_on_the_results": {"remarks": ["1 of the 6 melts showed Bragg peaks at first, and ended amorphous only when cooled again, faster."]}, "run_times": ["r²SCAN+rVV10 relaxation, perturbation theory with a field and Allen–Feldman sums in our DFT code (96 atoms): 837 s on 16 vCPUs (AMD EPYC)."]}